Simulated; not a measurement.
{"formula": "Rb3WF6", "space_group": "P4/mnc", "property": "relaxed structure and formation energy", "method": {"name": "r²SCAN+U (U = 3 eV on W)", "program": "dft", "known_error": "On oxides and halides with a U in our tests, it missed measured formation enthalpies by 0.03 eV per atom and volumes by 1% on average. Its competing phases and elements may have used any of our builds. Put on one zero, their energies agreed within 0.13 meV per atom in nine of ten, but about one magnetic run in fifty ended in another state."}, "notes": ["A learned potential took the relaxation's first steps, and DFT finished it. No distortion of lower symmetry was looked for, except any that an order of spins or orbitals brings, so the crystal may be unstable against one.", "The values with spin–orbit coupling rest on a further run, with no atom moved and the spins started along c. All the others leave it out.", "The hull is built from a list of measured and predicted phases of these elements, in the same method. Most of those were relaxed by a learned potential and then loosely by DFT, which in a few left the potential's cell as it was.", "The energies of the metals with a U, and of O₂, F₂ and Cl₂, each have a shift that is fitted to measured formation enthalpies.", "In our tests on fluorides of Cr and Co, the method favoured the metal's higher valence by about 0.2 eV per metal atom, which bears on the energy above the hull.", "A label such as Rb1 counts that element's sites, in the structure's order.", "The formation energy is relative to bcc Rb, W's fitted energy and F₂'s fitted energy.", "The formation energy isn't corrected for spin–orbit coupling.", "The gap in r²SCAN+U may be too narrow, but a U on Mo or W can also open a gap in a crystal that is really a metal.", "The magnetic orders were compared without spin–orbit coupling, which is strong on W, and can change which is lowest.", "r²SCAN+U can choose the wrong magnetic order, or give one to a crystal that really has none."], "caution": "Some of these results are doubtful; see the notes after them.", "structure": {"cell": {"a": 6.433, "c": 9.494}, "sites": [["Rb", "2a", 0, 0, 0], ["Rb", "4d", 0, 0.5, 0.25], ["W", "2b", 0, 0, 0.5], ["F", "4e", 0, 0, 0.2805], ["F", "8h", 0.2076, 0.3629, 0]], "relaxed_in": "r²SCAN+U (U = 3 eV on W)", "before_relaxation": {"source": "a calculated one from the Alexandria database", "space_group": "P4/mnc", "cell": {"a": 6.578, "c": 9.642}, "sites": [["Rb", "2a", 0, 0, 0], ["Rb", "4d", 0, 0.5, 0.25], ["W", "2b", 0, 0, 0.5], ["F", "4e", 0, 0, 0.2793], ["F", "8h", 0.2082, 0.3623, 0]]}}, "values": {"formation_energy_eV_per_atom": -2.857, "energy_above_hull_meV_per_atom": 13, "band_gap_eV": 2.79, "gap_is_direct": false, "least_direct_gap_eV": 2.86, "density_g_per_cm3": 4.69, "volume_Å3_per_atom": 19.64, "magnetic_order": "ferromagnetic", "kind_of_order_is_decided_in_this_method": false, "net_moment_μB_per_formula_unit": 3.0, "band_gap_with_spin_orbit_eV": 2.7, "dimensions_of_bonding": 3, "is_polar": false, "nearest_neighbours_Å": {"W–F": 2.08, "Rb–F": 2.66}, "neighbours": {"Rb1": "6 F (2 at 2.66 and 4 at 2.69 Å) [RbF₆ octahedron]", "Rb2": "8 F (4 at 2.86 and 4 at 3.23 Å) [4 more F at 3.82 Å]", "W": "6 F at 2.08 Å [WF₆ octahedron]", "F1": "1 W at 2.08 Å and 5 Rb (1 at 2.66 and 4 at 3.23 Å)", "F2": "1 W at 2.08 Å and 3 Rb (1 at 2.69 and 2 at 2.86 Å)"}, "shortest_distances_of_other_pairs_Å": {"Rb–Rb": 4.0, "Rb–W": 4.0}, "lowest_mixture_of_other_formulas": [{"formula": "Rb2WF6", "space_group": "P-3m1", "share_of_atoms": 0.675, "formation_energy_eV_per_atom": -2.972, "structure_is_from": "our own calculations"}, {"formula": "RbF", "space_group": "Fm-3m", "share_of_atoms": 0.3, "formation_energy_eV_per_atom": -2.881, "structure_is_from": "the Materials Project"}, {"formula": "W", "share_of_atoms": 0.025}], "energy_above_that_mixture_meV_per_atom": 13}, "notes_on_the_results": {"notes": ["Another state ties with parallel spins, which are shown by convention.", "The lowest orders that were compared lie within 1 meV per magnetic atom of each other, so in this method the crystal would order only below about 10 K, if at all, unless other pairs of spins couple more strongly.", "Another structure of this formula, one built by analogy with a form of Rb₃MoF₆, in space group Fm-3m, lies 28 meV per atom above the crystal.", "The lowest calculated mixture of competing phases rests on the fitted energy of W, with which that metal's compounds are usually off by 0.1 eV for each of its atoms, and seldom by over 0.3. Alloys and other metal-rich compounds of W are left out in r²SCAN+U, and one of them might lower the mixture.", "The magnetic order is undecided, since the lowest states are too close to rank with confidence.", "The gap depends on the order: in r²SCAN+U and on the same k-points, another state, with opposed spins and no net moment, has a gap that is 0.12 eV wider.", "Occupations of the d shells' natural orbitals, out of 1 for each spin, with U = 3 eV on W: W, majority 0.99 × 3, 0.22, 0.21 and minority 0.20, 0.19, 0.09 × 3.", "The band gap is indirect, from A to Γ. Both edges of the gap belong to the majority spin. The least direct gap within one spin lies at Γ."]}, "run_times": {"relaxation_and_ground_state": ["The learned potential PET-MAD, first guess at the structure, which DFT may not use (20 atoms): 15 s on 4 vCPUs (Intel Xeon).", "r²SCAN+U single point, 4 runs (20 atoms, spin-polarised): from 25 s (36 k-points, light settings) to 30 s (36 k-points) on 4 vCPUs (Intel Xeon), summing to 1.8 min.", "r²SCAN+U single point, 5 runs (spin-polarised): from 14 s (20 atoms, 96 k-points) to 24 s (40 atoms, 16 k-points, light settings) on 16 vCPUs (Intel Xeon), summing to 97 s.", "r²SCAN+U relaxation (20 atoms, 36 k-points, spin-polarised, 6 steps): 17 s on 16 vCPUs (Intel Xeon).", "r²SCAN+U single point (20 atoms, 36 k-points, light settings): 16 s on 4 vCPUs (Intel Xeon).", "r²SCAN+U single point with band energies, 3 runs (20 atoms, spin-polarised): from 22 s (96 k-points, bands at 6 k-points) to 40 s (96 k-points, bands at 44 k-points) on 16 vCPUs (Intel Xeon), summing to 86 s.", "r²SCAN+U+SOC single point with band energies (20 atoms, 3×3×3 k-mesh, bands at 16 k-points): 21 s on 16 vCPUs (Intel Xeon).", "Together these used 68 vCPU-minutes."]}}